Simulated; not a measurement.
{"formula": "NdAuSb2", "space_group": "P4/nmm", "property": "Bader charges", "method": {"name": "r²SCAN+rVV10, with Bader's analysis of the density", "program": "our DFT code", "known_error": "In our tests on ten compounds of lanthanides with 4f in the core, our DFT code's charge on the lanthanide was 0.03 to 0.08 e higher than VASP's, and no other element's differed by more."}, "notes": ["Sites are numbered by element in the order of the structure's list, and are given only where an element's atoms differ by 0.05 e or more.", "A Bader charge is not an oxidation state: in a salt it's usually smaller, and in an alloy it also counts how the atoms share the space.", "Our own script averages the atoms' charges, and gives any maximum of the density on a bond between two like atoms of a non-metal or metalloid to those atoms.", "Electrons between the atoms, as in an electride, count as an atom's unless the density has a maximum there.", "The values leave out spin–orbit coupling.", "The remaining notes are on the crystal's structure and ground state.", "Nd is calculated as trivalent, with its 4f electrons held in the core, so their moment and levels are left out. Its PAW file is pslibrary's, regenerated with an added f projector that was set by agreement with VASP.", "The ground state's values with spin–orbit coupling are our DFT code's without it, plus the changes that VASP finds in r²SCAN, since our DFT code can't add it with our PAW files that hold 4f electrons in the core."], "values": {"mean_charges_e": {"Nd": 1.53, "Au": -0.57, "Sb": -0.48}, "charges_of_unlike_sites_e": {"Sb1": -0.57, "Sb2": -0.39}, "mean_basin_volumes_Å3": {"Nd": 20.4, "Au": 22.1, "Sb": 28.9}}, "structure": {"origin_choice": 2, "cell": {"a": 4.388, "c": 10.415}, "sites": [["Nd", "2c", 0.25, 0.25, 0.2566], ["Au", "2a", 0.75, 0.25, 0], ["Sb", "2b", 0.75, 0.25, 0.5], ["Sb", "2c", 0.25, 0.25, 0.8262]], "relaxed_in": "r²SCAN+rVV10", "starting_structure": "a calculated one from the Materials Project"}, "ground_state": {"method": "r²SCAN+rVV10", "program": "our DFT code", "energy_above_hull_meV_per_atom": 34, "magnetic_order_without_4f_moments": "none"}, "run_times": {"this_property": ["Our DFT code, r²SCAN+rVV10 single point with Bader charges (8 atoms, 432 k-points): 36 s on 4 vCPUs (AMD EPYC)."]}}